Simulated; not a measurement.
{"formula": "Sr2CoNbO6", "space_group": "Fm-3m", "property": "band gap under pressure", "method": {"name": "r²SCAN+U (U = 2.3 eV on Co), from cells of slightly less and more volume with the shape and atoms relaxed, at 0 K", "program": "dft", "known_error": "In our tests of r²SCAN on nine mostly stiff crystals without moments, the gap's dE/d ln V was on average 1.0 eV from the measured one and its dE/dP 7 meV per GPa, though a soft crystal's error per GPa can be many times that."}, "notes": ["The remaining notes are on the crystal's structure and ground state.", "In a compound of low-spin Fe, Co or Ni without moments, the gap in r²SCAN+U can be too wide as well as too narrow."], "structure": {"cell": {"a": 7.771}, "sites": [["Sr", "8c", 0.25, 0.25, 0.25], ["Co", "4a", 0, 0, 0], ["Nb", "4b", 0.5, 0.5, 0.5], ["O", "24e", 0.2462, 0, 0]], "relaxed_in": "r²SCAN+U (U = 2.3 eV on Co)", "starting_structure": "a calculated one from the Materials Project"}, "values": {"gap_slope_with_pressure_meV_per_GPa": 17.4, "gap_slope_with_log_volume_eV": -3.26, "least_direct_gap_slope_with_log_volume_eV": -3.31, "hydrostatic_bulk_modulus_GPa": 188}, "ground_state": {"method": "r²SCAN+U", "program": "dft", "energy_above_hull_meV_per_atom": 0, "band_gap_eV": 2.46, "magnetic_order": "none"}, "notes_on_the_results": {"notes": ["With 2% less and more volume (steps of 0.02 in ln V), and the shape and atoms relaxed, the pressure changes by +3.93 and −3.58 GPa, which is a bulk modulus of 188 GPa.", "The r²SCAN+U gap changes by +64 meV when squeezed and by −66 meV when stretched, so dE/d ln V is −3.26 eV and dE/dP is 17.4 meV per GPa.", "The least direct gap changes by +66 meV when squeezed and by −67 meV when stretched, so its dE/d ln V is −3.31 eV and its dE/dP is 17.6 meV per GPa.", "The remaining notes are on the crystal's structure and ground state.", "The crystal's relaxation began in space group I4/mmm with 10 atoms in the primitive cell, and ended within 0.03 Å of the higher symmetry of space group Fm-3m."]}, "run_times": {"this_property": ["r²SCAN+U relaxation in a fixed cell, 5 runs (10 atoms, 7×7×7 k-mesh): from 13 s (1 step) to 17 s (3 steps) on 4 vCPUs (AMD EPYC), summing to 78 s.", "r²SCAN+U single point with band energies, 3 runs (10 atoms, 7×7×7 k-mesh): from 12 s (bands at 38 k-points) to 12 s (bands at 30 k-points) on 4 vCPUs (AMD EPYC), summing to 36 s.", "Together these used 7.6 vCPU-minutes."]}}